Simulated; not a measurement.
{"formula": "Cs2CaZn3F12", "space_group": "R-3m", "property": "magnetic ground state among collinear orders", "method": {"name": "r²SCAN", "program": "dft", "known_error": "On oxides and halides that come out as metals without a U in our tests, it told rightly whether a magnet has a net moment or is an antiferromagnet in 25 of 44, and gave moments to 32 of 38 that have no magnetic order. Its competing phases and elements may have used any of our builds. Put on one zero, their energies agreed within 0.13 meV per atom in nine of ten, but about one magnetic run in fifty ended in another state."}, "notes": ["The moments are spins alone, and a site's is that within a sphere whose radius is about 0.4 of its atom's shortest bond.", "A label such as F1 counts that element's sites, in the structure's order.", "Without a U, r²SCAN can turn an insulating oxide or halide with moments into a metal.", "r²SCAN can give a metal moments that are too large, or that the real one lacks, and can choose the wrong order."], "caution": "Some of these results are doubtful; see the notes after them.", "structure": {"cell": {"a": 7.465, "c": 18.015}, "sites": [["Cs", "6c", 0, 0, 0.3856], ["Ca", "3a", 0, 0, 0], ["Zn", "9d", 0.5, 0, 0.5], ["F", "18h", 0.1281, 0.8719, 0.173], ["F", "18h", 0.1525, 0.8475, 0.9391]], "relaxed_in": "r²SCAN", "starting_structure": "a calculated one from the Alexandria database"}, "values": {"magnetic_order": "ferromagnetic", "kind_of_order_is_decided_in_this_method": false, "net_moment_μB_per_formula_unit": 2.0, "magnetisation_T": 0.08, "site_moments_μB": {"Zn": 0.23, "F1": 0.12, "F2": 0.11}, "spin_polarisation_at_fermi_level_percent": -100, "whole_band_gap_of_the_insulating_spin_eV": 6.53, "list_of_orders": [{"order": "parallel spins", "energy_meV_per_magnetic_atom": 0}, {"order": "spins opposed in none of the Zn–Zn pairs at 3.73 Å and all at 6.38 Å", "energy_meV_per_magnetic_atom": 2.7}, {"order": "spins opposed in 1/3 of the Zn–Zn pairs at 3.73 Å and 1/6 at 6.38 Å", "energy_meV_per_magnetic_atom": 32}, {"order": "spins opposed in 1/3 of the Zn–Zn pairs at 3.73 Å and 1/3 at 6.38 Å", "energy_meV_per_magnetic_atom": 34}]}, "ground_state": {"method": "r²SCAN", "program": "dft", "energy_above_hull_meV_per_atom": 24}, "notes_on_the_results": {"notes": ["By their coarse meshes of k-points, the list's energies can be several meV off.", "The polarisation is averaged over about 0.1 eV, and is negative since it favours the minority spin.", "The magnetic order is undecided, since the lowest states are too close to rank with confidence. One of them has opposed spins and no net moment, and the values are for another. The pairs that F bridges at over 140° are Zn–F–Zn at 3.73 Å (145°).", "This is the lowest state found from eight collinear starts. The list's distances and energies, per Zn, are from rougher runs with fewer k-points, on the structure relaxed from parallel spins. With the full k-points, and relaxed only where that promised a gain, the best other state lies 2.9 meV per Zn higher. The list leaves out further states, from +46 up.", "The ground state's Fermi level lies about 0.5 eV below a gap of about 5.8 eV, with 2 holes between them for every 18 atoms. It is a half-metal, with its gap in the majority spin."]}}